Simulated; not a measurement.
{"formula": "BaMnO3", "space_group": "R-3m", "property": "altermagnetism and spin splitting", "method": {"name": "r²SCAN+U (U = 1.7 eV on Mn)", "program": "dft", "known_error": "Its classing of a given order agreed with a second analysis for all 137 antiferromagnets in our tests, so it is as sure as the calculated order and structure."}, "notes": ["The remaining notes are on the crystal's structure and ground state.", "A crystal with this formula and space group has been made, but this one began from another, predicted structure, and needn't have the same arrangement of atoms.", "In our tests on oxides, the gap in r²SCAN with a U missed measured ones by 0.5 eV on average, and was about as often too wide as too narrow.", "r²SCAN+U can choose the wrong magnetic order, or give one to a crystal that really has none."], "structure": {"cell": {"a": 5.689, "c": 35.466}, "sites": [["Ba", "3a", 0, 0, 0], ["Ba", "6c", 0, 0, 0.1337], ["Ba", "6c", 0, 0, 0.2654], ["Mn", "3b", 0, 0, 0.5], ["Mn", "6c", 0, 0, 0.3614], ["Mn", "6c", 0, 0, 0.4312], ["O", "9e", 0.5, 0, 0], ["O", "18h", 0.1464, 0.8536, 0.6028], ["O", "18h", 0.1489, 0.8511, 0.466]], "relaxed_in": "r²SCAN+U (U = 1.7 eV on Mn)", "starting_structure": "a calculated one from the Materials Project"}, "values": {"is_altermagnet": false, "largest_spin_moment_within_a_sphere_μB": 2.58}, "measured": ["Measured on BaMnO3 (P63/mmc): ordered moment 1.31 μB (for Mn, 1.7 K, neutron powder diffraction).", "Measured on BaMnO3 (hexagonal, P63/mmc): ordered moment 3 μB (for Mn, 1.8 K)."], "ground_state": {"method": "r²SCAN+U", "program": "dft", "energy_above_hull_meV_per_atom": 0, "magnetic_order": "antiferromagnetic"}, "notes_on_the_results": {"notes": ["In the calculated order, spins are opposed in all of the Mn1–Mn3 pairs at 2.44 Å and in all of the Mn2–Mn3 pairs at 2.48 Å. An element's sites are numbered as they come in the structure. The real crystal's pattern can be another.", "It isn't an altermagnet, since a translation takes one spin's atoms to the other's, which makes the two spins' bands the same at every k-point. None of the orders that were searched is one."]}}